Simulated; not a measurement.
{"formula": "Sc6SbSe3", "space_group": "P2_1/m", "property": "plasma frequency and Fermi velocity", "method": {"name": "r²SCAN", "program": "The DFT code and BoltzTraP2 26.3.1", "known_error": "In our tests on 28 metals, its plasma frequencies missed the measured ones by 13% in the median and were mostly too high, most of all in the magnets Fe and FeSn, at 1.7 and 2.6 times the measured."}, "notes": ["BoltzTraP2 interpolated the bands from 999 irreducible k-points. The sums over the Fermi surface are at 300 K, without spin–orbit coupling. The plasma frequency is Drude's, unscreened. All electrons are taken to have one mean free path λ, which isn't calculated. Correlations that make electrons heavier are left out."], "values": {"plasma_frequency_eV": 1.64, "rms_fermi_velocity_1e5_m_per_s": 1.96, "resistivity_times_mean_free_path_1e-16_ohm_m2": 38.9, "lowest_plasma_frequency_eV": 1.33, "highest_plasma_frequency_eV": 2.04, "resistivity_times_mean_free_path_along_best_axis_1e-16_ohm_m2": 27.5, "resistivity_times_mean_free_path_along_worst_axis_1e-16_ohm_m2": 54.7}, "structure": {"cell": {"a": 11.295, "b": 3.846, "c": 11.436, "beta": 115.77}, "sites": [["Sc", "2e", 0.0518, 0.25, 0.4128], ["Sc", "2e", 0.138, 0.25, 0.9875], ["Sc", "2e", 0.4022, 0.25, 0.5351], ["Sc", "2e", 0.5685, 0.25, 0.9113], ["Sc", "2e", 0.7057, 0.25, 0.2728], ["Sc", "2e", 0.7813, 0.25, 0.753], ["Sb", "2e", 0.4231, 0.25, 0.2772], ["Se", "2e", 0.029, 0.25, 0.1622], ["Se", "2e", 0.3274, 0.25, 0.9054], ["Se", "2e", 0.7754, 0.25, 0.524]], "relaxed_in": "r²SCAN", "starting_structure": "a calculated one from the Alexandria database"}, "ground_state": {"method": "r²SCAN", "program": "dft", "energy_above_hull_meV_per_atom": 94, "magnetic_order": "none"}, "notes_on_the_results": {"notes": ["The plasma frequency is 2.04 eV along b, 1.46 at 20° from the normal to the bc plane and 1.33 at 20° from c, with a root mean square of 1.64. On their own k-mesh, these sums have 0.60 states per eV and atom at the Fermi level.", "The resistivity times λ is 27.5 × 10⁻¹⁶ Ω m² along b, 44.8 at 3° from [101] and 54.7 at 4° from [10−1], with a harmonic mean of 38.9."]}, "run_times": {"this_property": ["r²SCAN single point with band energies, 7 runs (20 atoms, 96 k-points): from 24 s (bands at 52 k-points) to 1.8 min (bands at 999 k-points) on 16 vCPUs (AMD EPYC), summing to 6.9 min.", "BoltzTraP2, band interpolation and Boltzmann transport, 4 runs (20 atoms, 11 bands): from 3 s (52 irreducible k-points) to 10 s (999 irreducible k-points) on 4 vCPUs (AMD EPYC), summing to 21 s.", "Together these used 1.9 vCPU-hours."]}}